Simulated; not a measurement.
{"formula": "Sr2Nb2O7", "space_group": "Cmcm", "property": "Seebeck coefficient against doping and temperature", "of": {"carriers": "electrons"}, "method": {"name": "Boltzmann equation at a constant relaxation time, on HSE06's bands with spin–orbit coupling, as our own script fitted them to its levels and r²SCAN's", "program": "The DFT code and BoltzTraP2 26.3.1", "known_error": "In our only tests with gaps over 1 eV in r²SCAN, on three oxides and TiCoSb, whose gaps reach 2.2 eV, it fell short of all 14 measured coefficients, typically by a third. Our checks add no k-points between the lines that a note describes, so a value can occasionally be off by several times what they show, above all where many bands cross near an edge, as in a supercell."}, "notes": ["Each mass is that of one parabolic band with as many electrons and the same conductivity or Seebeck coefficient.", "While one sign of carrier conducts, the coefficient depends on how the relaxation time changes with energy, and not on its length. The second set of values has scattering in proportion to the density of states, which in doped crystals missed measurements by more, nearly always falling short, and sometimes had the wrong sign.", "Doping only moves the Fermi level in the static crystal's bands, which is crude at 10²¹ per cm³. Phonon drag and polarons are left out, and whether the crystal can be so doped or so heated isn't calculated.", "The remaining notes are on the crystal's structure and ground state.", "The gap in r²SCAN is typically 20 to 30% too narrow, by our tests."], "caution": "Some of these results are doubtful; see the notes after them.", "values": {"net_doping_per_cm3": [1e+18, 1e+19, 1e+20, 1e+21], "seebeck_coefficient_microvolt_per_K": {"300 K": [-476, -282, -116, -38], "600 K": [-573, -376, -189, -78], "900 K": [-638, -441, -251, -115]}, "seebeck_coefficient_with_scattering_by_density_of_states_microvolt_per_K": {"300 K": [-416, -222, -72, 7], "600 K": [-510, -313, -130, -8], "900 K": [-566, -368, -178, -40]}, "seebeck_coefficient_by_axis_microvolt_per_K": {"a": {"300 K": [-488, -294, -128, -38], "600 K": [-587, -390, -202, -81], "900 K": [-651, -453, -262, -117]}, "b": {"300 K": [-430, -233, -42, null], "600 K": [-494, -295, -99, null], "900 K": [-549, -352, -160, -91]}, "c": {"300 K": [-471, -276, -105, -34], "600 K": [-551, -354, -163, -52], "900 K": [-608, -410, -219, -104]}}, "conductivity_over_relaxation_time_1e18_per_ohm_m_s": {"300 K": [0.034, 0.34, 3.0, 16], "600 K": [0.028, 0.27, 2.5, 16], "900 K": [0.023, 0.22, 2.1, 15]}, "conductivity_over_relaxation_time_by_axis_1e18_per_ohm_m_s": {"a": {"300 K": [0.068, 0.68, 6.5, 42], "600 K": [0.061, 0.61, 5.8, 41], "900 K": [0.053, 0.53, 5.1, 39]}, "b": {"300 K": [0.015, 0.14, 0.77, null], "600 K": [0.0071, 0.068, 0.46, null], "900 K": [0.0039, 0.038, 0.29, 0.89]}, "c": {"300 K": [0.02, 0.2, 1.7, 4.8], "600 K": [0.015, 0.15, 1.3, 4.9], "900 K": [0.011, 0.1, 0.95, 4.9]}}, "fermi_level_above_the_conduction_band_bottom_eV": {"300 K": [-0.08, -0.02, 0.07, 0.29], "600 K": [-0.22, -0.1, 0.04, 0.27], "900 K": [-0.39, -0.21, -0.02, 0.24]}, "conductivity_mass_in_electron_masses": {"300 K": [0.82, 0.83, 0.95, 1.8], "600 K": [1.0, 1.0, 1.1, 1.8], "900 K": [1.2, 1.3, 1.3, 1.9]}, "seebeck_mass_in_electron_masses": {"300 K": [0.88, 0.88, 0.93, 1.3], "600 K": [0.92, 0.93, 0.94, 1.3], "900 K": [1.0, 1.0, 1.1, 1.4]}, "highest_power_factor_over_relaxation_time_1e10_W_per_m_K2_s": {"300 K": 4.1, "600 K": 9.4, "900 K": 20}, "doping_at_that_power_factor_per_cm3": {"300 K": 7e+19, "600 K": 1e+21, "900 K": 1e+21}, "seebeck_coefficient_at_that_power_factor_microvolt_per_K": {"300 K": -140, "600 K": -78, "900 K": -115}, "with_a_coefficient_of_at_least_100_microvolt_per_K": {"highest_power_factor_over_relaxation_time_1e10_W_per_m_K2_s": {"600 K": 9.3}, "doping_at_that_power_factor_per_cm3": {"600 K": 2e+20}, "seebeck_coefficient_at_that_power_factor_microvolt_per_K": {"600 K": -156}}, "gap_of_these_bands_eV": 3.81}, "structure": {"cell": {"a": 3.968, "b": 27.192, "c": 5.706}, "sites": [["Sr", "4c", 0, 0.2881, 0.25], ["Sr", "4c", 0, 0.5528, 0.25], ["Nb", "4c", 0, 0.1608, 0.25], ["Nb", "4c", 0, 0.9444, 0.25], ["O", "4a", 0, 0, 0], ["O", "4c", 0, 0.4528, 0.25], ["O", "4c", 0, 0.6504, 0.25], ["O", "8f", 0, 0.0997, 0.0071], ["O", "8f", 0, 0.2072, 0.0117]], "relaxed_in": "r²SCAN", "starting_structure": "a guess, made by putting other elements into another crystal's structure, and relaxing or resizing it with learned potentials"}, "ground_state": {"method": "r²SCAN", "program": "dft", "energy_above_hull_meV_per_atom": 6, "magnetic_order": "none"}, "notes_on_the_results": {"notes": ["The bands are r²SCAN's, corrected by a fit to HSE06's own levels at 36 k-points. Near the edges the fit misses a point that is left out of it by about 5 meV, on average.", "The bands have a gap of 3.81 eV, against a gap of 2.83 eV in r²SCAN with spin–orbit coupling.", "The sums count the calculated bands' states within 1.2 eV of the band edges, with BoltzTraP2's limit on the Fermi function's argument (fd._FD_XMAX) set to 60. For the second set, our script finds the mean squared velocity at each energy in bins of 0.005 meV, on up to eight randomly shifted k-meshes.", "BoltzTraP2 interpolated the bands from 598 k-points that symmetry leaves distinct, and misses further points near the edges by about 1 meV. The crystal's lattice planes lie up to 13.6 Å apart, so each k-point near a band edge was put on a line of 16 across the zone, at right angles to those planes. As a check, the sums were repeated with lines of half as many, and with a Fourier series that is smoother from one line to the next, each time with other random shifts. That changes the given tables of Seebeck coefficients and conductivities by 1% or less, with a coefficient's size taken as at least 86 μV/K and at most 500. The values along an axis are null wherever it conducts under 2% as well as the best, since the fit's errors of a few meV can exceed the bands' own dispersion along it.", "The values without an axis are for grains of all orientations side by side. It can conduct under 5% as well along b as it does at best, so the coefficient there is of little use.", "The highest power factor is sought among the dopings of 10¹⁷ to 10²¹ per cm³ that give the coefficient the carriers' own sign, and leave the Fermi level within 0.5 eV of the gap. At 600 and 900 K it is still rising at one of those limits. At 600 K its coefficient is under 100 μV/K in size, so the carriers' own conduction of heat would leave a poor thermoelectric.", "The remaining notes are on the crystal's structure and ground state.", "The crystal lies 6 meV per atom above another structure of this formula, in space group Pna2_1."]}, "run_times": {"this_property": ["r²SCAN+SOC single point with band energies, 6 runs (22 atoms, 40 k-points): from 13 s (bands at 6 k-points) to 51 s (bands at 51 k-points) on 16 vCPUs (AMD EPYC), summing to 3.1 min.", "Gaussian-process model of a hybrid's correction to the bands, 3 runs: 1 to 2 s each on 4 vCPUs (AMD EPYC), summing to 5 s.", "HSE06+SOC single point with band energies, 3 runs (22 atoms, 15 k-points, light settings): from 67 s (bands at 9 k-points) to 72 s (bands at 12 k-points) on 32 vCPUs (AMD EPYC), summing to 3.5 min.", "r²SCAN+SOC single point with band energies, 6 runs (22 atoms, 40 k-points, bands at 78 k-points): 1.7 to 4.6 min each on 16 vCPUs (Intel Xeon), summing to 15 min.", "BoltzTraP2, band interpolation and Boltzmann transport, 3 runs (22 atoms, 17 bands): from 15 s (330 irreducible k-points) to 22 s (598 irreducible k-points) on 4 vCPUs (AMD EPYC), summing to 59 s.", "Together these used 6.8 vCPU-hours."]}}